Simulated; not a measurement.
{"formula": "ScMnFeSi2", "space_group": "I-4m2", "property": "Bader charges", "method": {"name": "r²SCAN, with Bader's analysis of the density", "program": "our DFT code", "known_error": "In our tests on over 100 crystals, our DFT code's and VASP's mean charges of an element differed by 0.01 e in the median, and by about 0.3 e at most, in perchlorates, where our DFT code's match a calculation with all the electrons."}, "notes": ["A Bader charge is not an oxidation state: in a salt it's usually smaller, and in an alloy it also counts how the atoms share the space.", "Our own script averages the atoms' charges, and gives any maximum of the density on a bond between two like atoms of a non-metal or metalloid to those atoms.", "Electrons between the atoms, as in an electride, count as an atom's unless the density has a maximum there.", "The remaining notes are on the crystal's structure and ground state.", "r²SCAN puts the magnetic metals Cr, Fe and Co too low in energy beside many of their compounds, so one that has been made can seem unstable, most of all where that element is among its competing phases.", "r²SCAN can give a metal moments that are too large, or that the real one lacks, and can choose the wrong order."], "structure": {"cell": {"a": 3.71, "c": 10.416}, "sites": [["Sc", "2a", 0, 0, 0], ["Mn", "2c", 0, 0.5, 0.25], ["Fe", "2d", 0, 0.5, 0.75], ["Si", "4e", 0, 0, 0.3889]], "relaxed_in": "r²SCAN", "starting_structure": "a calculated one from the Alexandria database"}, "values": {"mean_charges_e": {"Sc": 1.59, "Mn": 0.21, "Fe": -0.14, "Si": -0.83}, "mean_basin_volumes_Å3": {"Sc": 10.9, "Mn": 12.4, "Fe": 13.2, "Si": 17.6}}, "ground_state": {"method": "r²SCAN", "program": "our DFT code", "energy_above_hull_meV_per_atom": 3, "magnetic_order": "ferromagnetic"}, "run_times": {"this_property": ["Our DFT code, r²SCAN single point with Bader charges (5 atoms, 1,568 k-points, spin-polarised): 58 s on 4 vCPUs (AMD EPYC)."]}}